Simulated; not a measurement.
{"formula": "Ba2ScNpS6", "space_group": "P2_1/c", "property": "Bader charges", "method": {"name": "r²SCAN+rVV10, with Bader's analysis of the density", "program": "our DFT code", "known_error": "In our tests on over 100 crystals, our DFT code's and VASP's mean charges of an element differed by 0.01 e in the median, and by about 0.3 e at most, in perchlorates, where our DFT code's match a calculation with all the electrons."}, "notes": ["A Bader charge is not an oxidation state: in a salt it's usually smaller, and in an alloy it also counts how the atoms share the space.", "Our own script averages the atoms' charges, and gives any maximum of the density on a bond between two like atoms of a non-metal or metalloid to those atoms.", "The values leave out spin–orbit coupling.", "The remaining notes are on the crystal's structure and ground state.", "A partly filled 5f shell has several states in r²SCAN, and a calculation can end in one that is up to 0.1 eV per atom above the lowest, with another gap and another ranking of the magnetic orders.", "The ground state's moments on neptunium are the spins alone, without the orbital moments that spin–orbit coupling brings. The real moments on neptunium, and their order, may be quite different, or they may vanish.", "r²SCAN puts the filled 5f levels of neptunium too high and the empty ones too low, so the real gap may be much wider than r²SCAN's.", "With spin–orbit coupling a gap in r²SCAN+rVV10 is usually too narrow, so it needn't be nearer the real one than the gap without.", "r²SCAN+rVV10 can choose the wrong magnetic order, or give one to a crystal that really has none."], "caution": "The crystal's structure or ground state is in some doubt; see the notes after the results.", "structure": {"cell": {"a": 7.073, "b": 7.186, "c": 12.305, "beta": 124.97}, "sites": [["Ba", "4e", 0.238, 0.0479, 0.7492], ["Sc", "2a", 0, 0, 0], ["Np", "2d", 0.5, 0, 0.5], ["S", "4e", 0.1739, 0.212, 0.4652], ["S", "4e", 0.2534, 0.7092, 0.4645], ["S", "4e", 0.3162, 0.0066, 0.2479]], "relaxed_in": "r²SCAN+rVV10", "starting_structure": "a calculated one from the Alexandria database"}, "values": {"mean_charges_e": {"Ba": 1.53, "Sc": 1.87, "Np": 2.04, "S": -1.16}, "mean_basin_volumes_Å3": {"Ba": 26.7, "Sc": 10.0, "Np": 17.6, "S": 29.2}}, "ground_state": {"method": "r²SCAN+rVV10", "program": "our DFT code", "energy_above_hull_meV_per_atom": 41, "magnetic_order": "antiferromagnetic"}, "notes_on_the_results": {"notes": ["The remaining notes are on the crystal's structure and ground state.", "The ground state's band edges weren't searched for again with spin–orbit coupling, so its gap with that may be too wide."]}, "run_times": {"this_property": ["Our DFT code, r²SCAN+rVV10 single point with Bader charges (40 atoms, 48 k-points, spin-polarised): 3.2 min on 16 vCPUs (AMD EPYC)."]}}